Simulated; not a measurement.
{"title": "H₂O(g) + Cl* → OH* + HCl(g), at a surface In atom on otherwise H-covered InN(0001)", "sort": "exchange with a surface group", "process": "epitaxy on InN from the vapour, or its doping, pretreatment or contamination", "equation": "H₂O(g) + Cl* → OH* + HCl(g)", "surface": "H-covered InN(0001): the face that ends in In. Three top atoms in four bear H, except at the reacting site. The site is two neighbouring top atoms (In and In), of which the first bears Cl and the second H. The step takes place at the first of those two atoms. In the equation, * marks a group on the surface.", "molecules": ["water"], "series": [{"series": "exchange with a surface group, as the reaction changes (crystal: InN; face: (0001); cover of the other sites: H; other atom's group: H; at a surface In atom, with one top atom in four uncovered)", "what_changes": "the reaction", "here": "H₂O(g) + Cl* → OH* + HCl(g)"}, {"series": "exchange with a surface group, as the crystal changes (reaction: H₂O(g) + Cl* → OH* + HCl(g); face: (0001); cover of the other sites: H; other atom's group: H)", "what_changes": "the crystal", "here": "InN, at a surface In atom, with one top atom in four uncovered"}], "method": {"slab": "The slab has 8 atomic layers, and was built at the bulk's r²SCAN+rVV10 lattice constants. Its lowest two layers are held, as is the underside's ending of H on three dangling bonds in four and BF₃ on the fourth. The top's reconstruction and cover were chosen, and weren't tested against others. For this record DFT relaxed all but the 45 held atoms of the slab's 126 (In₄₈B₃N₄₈H₁₇ClF₉), in a periodic cell of 12.25 by 12.25 Å at 120° (1.30 nm²) that is 27.5 Å high.", "dft": "Plane-wave PAW DFT in our DFT code, with a cutoff of 570 eV (around which the plane waves fade out), a 2×2 mesh of k-points shifted from Γ by 0.5 and 0.5 of a step, Gaussian smearing of 0.02 eV and a dipole correction. Each gas is one molecule in a box, at the same cutoff. Structures were converged on r²SCAN+rVV10's own forces, to 0.03 eV/Å unless a doubt says otherwise, by our optimiser, in which a learned potential only chooses the next point. Each energy is then a single point with a search for lower electronic states, magnetic ones included. The values in HSE06-D3(BJ), rev-vdW-DF2, RPBE and ωB97M-V are such single points on r²SCAN+rVV10's structures, and not those methods' own minima or saddles. RPBE has no dispersion term, so can put a state that dispersion binds, as it does a large adsorbed molecule, far too high.", "search": "Paths were searched with the potential PET-MAD (PET-MAD-S 1.6, learned from r²SCAN without spin), with D3(BJ) added. From 1 choice of reacting atoms it relaxed 112 poses with the bonds half made, tried to climb from 19 of them to saddles, and drove the bonds from 10 other starts, and found 10 paths, repeats included. 2 of the lowest paths were then tried in DFT. The record gives one that runs downhill from the gas if there is one, and otherwise the lowest, preferring those without side reactions. A lower path, or another reaction altogether, may exist. Any barrier between the gas and the path's start wasn't searched for in DFT.", "zero_point_terms": "They are harmonic, from the vibrations of 8 atoms at and around the reacting bonds, with all the others held. Each is for r²SCAN+rVV10's own states, and needn't suit a method whose value is between others.", "warnings": "The optimiser's points go through the program's interface for dynamics, which can warn of a trajectory's energy whenever the search jumps to an unrelated structure. A real change of electronic state at a given structure shows against its single point, and is then listed as a doubt."}, "known_errors": ["This sort of step hasn't been checked against measurements. Where 17 of our saddles' energies from the gas were set against experiments, mostly for small molecules on silicon and metals, r²SCAN+rVV10 was off by 0.38 eV on average (70% of their mean size), and too low in 16. On the same structures the error was 0.30 eV (55%) in rev-vdW-DF2, 0.28 eV (51%) in RPBE.", "In 94 random steps of this kind, a second search with two to four times the tries found a path more than 0.1 eV lower, or one with no barrier, in 6, where barriers averaged 1.0 eV. Six slower ones hadn't ended, and neither search can find a mechanism that wasn't among its routes.", "On our structures, mostly of non-metals, VASP's single points repeated 133 of r²SCAN+rVV10's barriers to 0.008 eV on average (1% of their mean size), and 159 reaction energies to 0.012 eV (1%). A finer k-mesh moved such values by under 0.01 eV on average (under 1%), and by 0.17 eV at most.", "Energies are electronic ones, extrapolated to no smearing, with no zero-point, thermal or entropy terms and no spin–orbit coupling. They hold for this slab and coverage, and the slab's size wasn't varied for this case."], "reacting_bonds": {"site_and_mechanism": "the molecule's H atom bonds to the surface group's Cl atom, and the rest of the molecule stays on the surface", "bonds_to_form": ["H128–Cl126"], "bonds_to_break": ["O127–H128"], "pairs_that_the_search_drew_together": ["O127–In6"], "bonds_free_to_break_or_stay": ["In6–Cl126"]}, "outcome": "No saddle was found. The atoms were dragged into the product's bonding, and fell out of it when they were let go. So as far as it was followed, the step needs only the rise to the products apart. The rest of the way to the gas wasn't calculated.", "values": [{"quantity": "rise with no saddle", "definition": "The energy of the products apart less that of the path's start. r²SCAN+rVV10 found no saddle on the way. The other methods didn't test for one.", "eV": {"r²SCAN+rVV10": 2.04, "HSE06-D3(BJ)": 2.18, "rev-vdW-DF2": 1.87, "RPBE": 1.5, "ωB97M-V": 2.1}, "agreement": "The slab's 4 methods with dispersion span 0.31 eV, or 15% of r²SCAN+rVV10's value.", "zero_point_term_to_add_eV": {"r²SCAN+rVV10": -0.16}}, {"quantity": "adsorption energy", "definition": "The energy of the path's start less that of the reactants apart. It's negative where the gas binds, before it reacts. Only places near the reacting sites were searched.", "eV": {"r²SCAN+rVV10": -1.41, "HSE06-D3(BJ)": -1.35, "rev-vdW-DF2": -1.2, "RPBE": -0.76, "ωB97M-V": -1.42}, "agreement": "The slab's 4 methods with dispersion agree on the sign, and span 0.22 eV, or 16% of r²SCAN+rVV10's value. RPBE, without dispersion, has the same sign as r²SCAN+rVV10.", "zero_point_term_to_add_eV": {"r²SCAN+rVV10": 0.1}}, {"quantity": "reaction energy", "definition": "The energy of the products apart less that of the reactants apart. It's negative where the step releases energy. The surface after was relaxed from this path's end, and may not be in its lowest form.", "eV": {"r²SCAN+rVV10": 0.64, "HSE06-D3(BJ)": 0.83, "rev-vdW-DF2": 0.67, "RPBE": 0.74, "ωB97M-V": 0.68}, "agreement": "The slab's 4 methods with dispersion agree on the sign, and span 0.19 eV, or 30% of r²SCAN+rVV10's value. RPBE, without dispersion, has the same sign as r²SCAN+rVV10.", "zero_point_term_to_add_eV": {"r²SCAN+rVV10": -0.06}}], "states": {"about": "All of these are r²SCAN+rVV10's, unless a key names another method. An atom's number is its place in the cell, and a bonded neighbour is any atom within about 1.3 times the sum of the covalent radii, which at a saddle can be a mere contact. Energies count from the surface before the step, with any arriving gas far away. Stiff vibrations are the harmonic ones above 1300 cm⁻¹, of the atoms around the reacting bonds alone. A slab's gap and edges are those of the whole thin slab at its k-points, surface states and underside included, so they aren't the material's own. Those points omit Γ, so they can overstate even the slab's gap, and serve only to compare states. Where a molecule has no bound empty level, its LUMO is a state of its box. The dipole is the whole cell's, and is positive where its positive end is on top.", "in_order": [{"state": "the surface before the step", "is": "a minimum", "lengths_Å": {"In6–Cl126": 2.37}, "bonded_neighbours_Å": {"In6": "N17 2.15, N16 2.17, N20 2.17, Cl126 2.37", "Cl126": "In6 2.37"}, "bader_charges_e": {"In6": 1.57, "Cl126": -0.64}, "gap_eV": {"r²SCAN+rVV10": 1.36, "HSE06-D3(BJ)": 1.98}, "band_edges_from_the_vacuum_eV": {"r²SCAN+rVV10": {"highest_filled": -6.94, "lowest_empty": -5.59}, "HSE06-D3(BJ)": {"highest_filled": -7.39, "lowest_empty": -5.41}}, "dipole_e_Å": 0.54}, {"state": "the arriving gas", "is": "a molecule of H₂O", "lengths_Å": {"O127–H128": 0.96}, "stiff_vibrations_per_cm": [1642, 3812, 3915], "bonded_neighbours_Å": {"O127": "H128 0.96, H129 0.96", "H128": "O127 0.96"}, "bader_charges_e": {"O127": -1.14, "H128": 0.57}, "homo_lumo_gap_eV": {"r²SCAN+rVV10": 7.22, "HSE06-D3(BJ)": 7.97}}, {"state": "the path's start", "is": "a minimum", "energy_eV": -1.41, "lengths_Å": {"H128–Cl126": 2.14, "O127–H128": 0.99, "O127–In6": 3.97, "In6–Cl126": 2.43}, "stiff_vibrations_per_cm": [1611, 3307, 3736], "bonded_neighbours_Å": {"In6": "N17 2.15, N16 2.15, N20 2.16, Cl126 2.43", "Cl126": "In6 2.43", "O127": "H129 0.97, H128 0.99, In1 2.25", "H128": "O127 0.99"}, "bader_charges_e": {"In6": 1.57, "Cl126": -0.66, "O127": -1.22, "H128": 0.63, "sum over the atoms from the gas": 0.03}, "gap_eV": {"r²SCAN+rVV10": 1.37, "HSE06-D3(BJ)": 2.0}, "dipole_e_Å": 0.82, "other_bonds_since_the_reactants": "In1–O127 formed"}, {"state": "the path's end", "is": "no minimum, but the point to which the atoms were dragged", "energy_eV": -0.52, "lengths_Å": {"H128–Cl126": 1.52, "O127–H128": 1.28, "O127–In6": 2.92, "In6–Cl126": 2.55}, "other_bonds_since_the_reactants": "In1–O127 formed"}, {"state": "the surface after the step", "is": "a minimum", "lengths_Å": {"O127–In6": 2.22}, "stiff_vibrations_per_cm": [3779], "bonded_neighbours_Å": {"In6": "N16 2.13, N17 2.14, N20 2.18, O127 2.22", "O127": "H129 0.96, In6 2.22, In1 2.23"}, "bader_charges_e": {"In6": 1.61, "O127": -1.26}, "gap_eV": {"r²SCAN+rVV10": 1.35, "HSE06-D3(BJ)": 1.98}, "band_edges_from_the_vacuum_eV": {"r²SCAN+rVV10": {"highest_filled": -6.38, "lowest_empty": -5.02}, "HSE06-D3(BJ)": {"highest_filled": -6.81, "lowest_empty": -4.84}}, "dipole_e_Å": 0.95, "other_bonds_since_the_reactants": "In1–O127 formed"}, {"state": "the leaving gas", "is": "a molecule of HCl", "lengths_Å": {"H128–Cl126": 1.28}, "stiff_vibrations_per_cm": [2971], "bonded_neighbours_Å": {"Cl126": "H128 1.28", "H128": "Cl126 1.28"}, "bader_charges_e": {"Cl126": -0.29, "H128": 0.29}, "homo_lumo_gap_eV": {"r²SCAN+rVV10": 7.77, "HSE06-D3(BJ)": 8.29}}]}, "structures": {"about": "Positions in Å of the reacting groups and the atoms that hold them, with the vacuum along +z. The slab is periodic in its plane, so two bonded atoms may be printed a cell apart. The minima and saddles are r²SCAN+rVV10's.", "the path's start": "In1 4.09 -0.01 17.07; In6 4.07 3.51 17.19; N16 5.15 1.77 16.53; N17 2.02 3.54 16.57; N20 5.13 5.29 16.57; Cl126 4.09 3.24 19.60; O127 4.32 0.16 19.30; H128 4.32 1.11 19.57; H129 5.13 -0.24 19.66", "the surface after the step": "In1 4.07 0.14 17.15; In6 4.06 3.37 17.14; N16 5.24 1.77 16.38; N17 2.01 3.53 16.56; N20 5.09 5.23 16.64; O127 3.79 1.76 18.64; H129 3.19 1.76 19.40"}, "run_times": ["relaxations with the learned potential PET-MAD and D3(BJ) (126 atoms): 34 s on 8 vCPUs (AMD EPYC).", "search for the step's paths with the learned potential PET-MAD and D3(BJ) (129 atoms): 2,506 s on 16 vCPUs (AMD EPYC).", "r²SCAN+rVV10 relaxation in our DFT code, with the learned potential PET-MAD choosing the steps, 5 runs (126 to 129 atoms): 81 to 157 s each on 16 vCPUs (AMD EPYC).", "r²SCAN+rVV10 single point in our DFT code, with a search for lower electronic states, 7 runs (126 to 129 atoms): 183 to 393 s each on 16 vCPUs (AMD EPYC, Intel Xeon, Intel Xeon 6975P-C).", "r²SCAN+rVV10 relaxation of a molecule in our DFT code, with the learned potential PET-MAD choosing the steps, 2 runs (2 to 3 atoms): 20 to 34 s each on 8 vCPUs (AMD EPYC, Intel Xeon).", "r²SCAN+rVV10 single point of a molecule in our DFT code, with a search for lower electronic states, 2 runs (2 to 3 atoms): 17 to 29 s each on 8 vCPUs (AMD EPYC, AMD EPYC 9755).", "r²SCAN+rVV10 search for saddles and their ends in our DFT code, with the learned potential PET-MAD choosing the steps (129 atoms): 2,530 s on 16 vCPUs (AMD EPYC).", "rev-vdW-DF2 single point of a molecule in our DFT code, with a search for lower electronic states, 2 runs (2 to 3 atoms): 19 to 33 s each on 8 vCPUs (AMD EPYC, Intel Xeon).", "RPBE single point of a molecule in our DFT code, with a search for lower electronic states, 2 runs (2 to 3 atoms): 9 to 12 s each on 8 vCPUs (AMD EPYC, AMD EPYC 9755).", "HSE06-D3(BJ) single point of a molecule in our DFT code, with a search for lower electronic states, 2 runs (2 to 3 atoms): 16 to 17 s each on 8 vCPUs (AMD EPYC, AMD EPYC 9755).", "ωB97M-V single point of a molecule in our DFT code, with a search for lower electronic states, 2 runs (2 to 3 atoms): 63 to 95 s each on 8 vCPUs (AMD EPYC 9755, Intel Xeon).", "rev-vdW-DF2 single point in our DFT code, with a search for lower electronic states (126 atoms): 168 s on 16 vCPUs (Intel Xeon 6975P-C).", "RPBE single point in our DFT code, with a search for lower electronic states (126 atoms): 144 s on 16 vCPUs (Intel Xeon 6975P-C).", "HSE06-D3(BJ) single point in our DFT code, with a search for lower electronic states (126 atoms): 40 s on one H100.", "ωB97M-V single point in our DFT code, with a search for lower electronic states (126 atoms): 78 s on one H100.", "rev-vdW-DF2 single points on 2 structures in our DFT code, with a search for lower electronic states (129 atoms): 362 s on 16 vCPUs (Intel Xeon 6975P-C).", "RPBE single points on 2 structures in our DFT code, with a search for lower electronic states (129 atoms): 392 s on 16 vCPUs (AMD EPYC 9755).", "HSE06-D3(BJ) single points on 2 structures in our DFT code, with a search for lower electronic states (129 atoms): 76 s on one H100.", "ωB97M-V single points on 2 structures in our DFT code, with a search for lower electronic states (129 atoms): 158 s on one H100.", "r²SCAN+rVV10 force constants by finite differences in our DFT code, 3 runs (126 to 129 atoms): 582 to 1,639 s each on 16 vCPUs (AMD EPYC, Intel Xeon 6975P-C).", "r²SCAN+rVV10 force constants by finite differences in our DFT code, 2 runs (2 to 3 atoms): 38 to 47 s each on 8 vCPUs (AMD EPYC, AMD EPYC 9755)."]}